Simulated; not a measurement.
{"formula": "Sc4SnCBi", "space_group": "Cmcm", "property": "Mössbauer parameters", "of": {"nucleus": "119Sn"}, "method": {"name": "r²SCAN", "program": "dft", "known_error": "In our tests its isomer shifts missed 27 measured ones by 0.12 mm/s on average, and its splittings were typically a quarter off, and too large for tin(II)."}, "notes": ["The parameters are for atoms at rest. Velocities are for the γ ray of 23.87 keV. The splitting has the sign of eQVzz, for the excited level's tabulated quadrupole moment Q of −132 mb (Stone, IAEA, INDC(NDS)-0833, 2021).", "The isomer shift is against CaSnO₃ or SnO₂, from the density at the nucleus by a straight line that is fitted to the measured shifts of 27 sites. How well it ranks similar crystals hasn't been tested.", "Spin–orbit coupling is left out, which can move the gradients at and beside Sn and Bi. In our tests it moved some heavy elements' by next to nothing, and Bi's in Bi₂Se₃ by over half."], "values": {"sites": {"Sn": {"isomer_shift_mm_per_s": 1.75, "quadrupole_splitting_mm_per_s": 0.38, "Vzz_1e21_V_per_m2": -4.56, "asymmetry": 0.02, "Vzz_axis": "along b (towards a neighbouring Sc)"}}}, "structure": {"cell": {"a": 6.339, "b": 14.974, "c": 6.341}, "sites": [["Sc", "4c", 0, 0.0962, 0.25], ["Sc", "4c", 0, 0.3997, 0.25], ["Sc", "8d", 0.25, 0.25, 0], ["Sn", "4c", 0, 0.8938, 0.25], ["C", "4c", 0, 0.249, 0.25], ["Bi", "4c", 0, 0.6025, 0.25]], "relaxed_in": "r²SCAN", "starting_structure": "a calculated one from the Alexandria database"}, "ground_state": {"method": "r²SCAN", "program": "dft", "energy_above_hull_meV_per_atom": 35, "magnetic_order": "none"}, "notes_on_the_results": {"notes": ["By Löwdin's projections, Sn's valence shell holds 1.47 s and 3.55 p electrons, of which the p orbital along the axis of Vzz holds 1.22 electrons, and the two across it 1.17 each on average. These counts move charge from anions to cations, so they compare only between sites with like neighbours, and to about 0.03 electron. In our tests an imbalance of under 0.2 electron followed the gradient poorly. In a few test crystals an s electron was worth about +3.6 mm/s of shift, and a p electron −0.4."]}, "run_times": {"this_property": ["r²SCAN single point with electric field gradients, 2 runs (14 atoms): 12 s (288 k-points) and 20 s (600 k-points) on 16 vCPUs (AMD EPYC).", "r²SCAN single point (14 atoms, 288 k-points): 20 s on 16 vCPUs (AMD EPYC).", "Together these used 14 vCPU-minutes."]}}